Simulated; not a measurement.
{"formula": "NaTlCu2F8", "space_group": "I422", "property": "band gap", "method": {"name": "HSE06, without phonons or spin–orbit coupling, but for the values that name the coupling", "program": "dft", "known_error": "In our tests on 44 magnetic insulators of 3d metals, HSE06 missed the measured gap, mostly an edge of absorption, by 0.7 eV on average, and was usually too wide."}, "notes": ["Whether the gap is direct is judged in the zone of the magnetic cell, which is twice as large as the crystal's primitive cell and folds its bands.", "Excitations within a partly filled d shell can absorb light far below this gap.", "That is with the moments along c, and is only an estimate, since a magnet's band edges may be other states in the two methods.", "The remaining notes are on the crystal's structure and ground state.", "r²SCAN can choose the wrong magnetic order, or give one to a crystal that really has none."], "structure": {"cell": {"a": 5.334, "c": 10.201}, "sites": [["Na", "2a", 0, 0, 0], ["Tl", "2b", 0, 0, 0.5], ["Cu", "4d", 0, 0.5, 0.25], ["F", "16k", 0.1737, 0.3109, 0.622]], "relaxed_in": "r²SCAN", "starting_structure": "a calculated one, made by putting other elements into a structure from the Materials Project or the Crystallography Open Database and relaxing it with the learned potential PET-OMat"}, "values": {"band_gap_eV": 4.31, "gap_type": "direct", "least_direct_gap_eV": 4.31, "band_gap_with_spin_orbit_eV": 4.31, "sizes_of_the_largest_moments_within_atomic_spheres_μB": {"Cu": 0.81}}, "ground_state": {"method": "r²SCAN", "program": "dft", "energy_above_hull_meV_per_atom": 0, "band_gap_eV": 2.08, "band_gap_with_spin_orbit_eV": 2.09, "magnetic_order": "antiferromagnetic"}, "notes_on_the_results": {"notes": ["Spin–orbit coupling doesn't change the gap in r²SCAN on this structure, and so is taken not to change HSE06's."]}, "run_times": {"this_property": ["HSE06 single point with band energies (24 atoms, 32 k-points, bands at 3 k-points, spin-polarised): 42 s on 16 vCPUs (AMD EPYC)."]}}